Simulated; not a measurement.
{"formula": "La3Au2Sn2", "space_group": "C2/m", "property": "plasma frequency and Fermi velocity", "method": {"name": "r²SCAN", "program": "The DFT code and BoltzTraP2 26.3.1", "known_error": "In our tests on 28 metals, its plasma frequencies missed the measured ones by 13% in the median and were mostly too high, most of all in the magnets Fe and FeSn, at 1.7 and 2.6 times the measured."}, "notes": ["BoltzTraP2 interpolated the bands from 2018 irreducible k-points. The sums over the Fermi surface are at 300 K, without spin–orbit coupling. The plasma frequency is Drude's, unscreened. All electrons are taken to have one mean free path λ, which isn't calculated. Correlations that make electrons heavier are left out."], "values": {"plasma_frequency_eV": 2.65, "rms_fermi_velocity_1e5_m_per_s": 3.11, "resistivity_times_mean_free_path_1e-16_ohm_m2": 23.9, "lowest_plasma_frequency_eV": 2.14, "highest_plasma_frequency_eV": 3.11, "resistivity_times_mean_free_path_along_best_axis_1e-16_ohm_m2": 18.1, "resistivity_times_mean_free_path_along_worst_axis_1e-16_ohm_m2": 33.0}, "structure": {"cell": {"a": 11.826, "b": 4.626, "c": 7.904, "beta": 109.27}, "sites": [["La", "2a", 0, 0, 0], ["La", "4i", 0.1713, 0, 0.657], ["Au", "4i", 0.3222, 0, 0.0629], ["Sn", "4i", 0.4493, 0, 0.6577]], "relaxed_in": "r²SCAN", "starting_structure": "a calculated one from the Alexandria database"}, "ground_state": {"method": "r²SCAN", "program": "dft", "energy_above_hull_meV_per_atom": 22, "magnetic_order": "none"}, "notes_on_the_results": {"notes": ["The plasma frequency is 3.11 eV at 7° from c, 2.62 along b and 2.14 at 7° from the normal to the bc plane, with a root mean square of 2.65. On their own k-mesh, these sums have 0.81 states per eV and atom at the Fermi level.", "The resistivity times λ is 18.1 × 10⁻¹⁶ Ω m² at 6° from c, 25.1 along b and 33.0 at 6° from the normal to the bc plane, with a harmonic mean of 23.9."]}, "run_times": {"this_property": ["r²SCAN single point with band energies, 7 runs (7 atoms, 240 k-points): from 12 s (bands at 113 k-points) to 44 s (bands at 2,018 k-points) on 16 vCPUs (AMD EPYC), summing to 2.7 min.", "BoltzTraP2, band interpolation and Boltzmann transport, 4 runs (7 atoms, 5 bands): from 3 s (113 irreducible k-points) to 20 s (2,018 irreducible k-points) on 4 vCPUs (AMD EPYC), summing to 31 s.", "Together these used 46 vCPU-minutes."]}}